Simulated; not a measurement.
{"formula": "KSc(C2O4)2·2H2O", "space_group": "P6_222", "property": "band gap", "method": {"name": "HSE06, without phonons or spin–orbit coupling, but for the values that name the coupling", "program": "dft", "known_error": "In our tests on crystals other than halides to which it gave 4 to 6 eV, HSE06 missed 14 measured band gaps by 0.4 eV on average, nearly always too narrow, and 28 edges of absorption by as much, either way."}, "values": {"band_gap_eV": 5.14, "gap_type": "indirect", "valence_top_at": "H", "conduction_bottom_at": "A", "least_direct_gap_eV": 5.2, "least_direct_gap_at": "L", "band_gap_with_spin_orbit_eV": 5.14}, "structure": {"cell": {"a": 8.764, "c": 11.54}, "sites": [["K", "3a", 0, 0, 0], ["Sc", "3c", 0.5, 0, 0], ["H", "12k", 0.0989, 0.3449, 0.1841], ["C", "6j", 0.2084, 0.4168, 0.5], ["C", "6j", 0.3091, 0.6182, 0.5], ["O", "6h", 0.229, 0, 0.5], ["O", "12k", 0.079, 0.3422, 0.5666], ["O", "12k", 0.2417, 0.552, 0.7746]], "relaxed_in": "r²SCAN+rVV10", "starting_structure": "a calculated one from the Materials Project"}, "ground_state": {"method": "r²SCAN+rVV10", "program": "dft", "energy_above_hull_meV_per_atom": 62, "band_gap_eV": 3.78, "magnetic_order": "none"}, "notes_on_the_results": {"notes": ["Spin–orbit coupling doesn't change the gap in r²SCAN on this structure, and so is taken not to change HSE06's."]}, "run_times": {"this_property": ["HSE06 single point with band energies (60 atoms, 18 k-points, bands at 3 k-points): 64 s on 32 vCPUs (AMD EPYC).", "r²SCAN single point (60 atoms, 18 k-points): 40 s on 4 vCPUs (AMD EPYC).", "r²SCAN single point (60 atoms, 100 k-points): 24 s on 16 vCPUs (AMD EPYC).", "r²SCAN single point with band energies, 2 runs (60 atoms, 18 k-points): 35 s (bands at 28 k-points) and 41 s (bands at 30 k-points) on 16 vCPUs (AMD EPYC).", "r²SCAN+SOC single point with band energies (60 atoms, 18 k-points, with a search for the band edges over many further k-points): 2.9 min on 16 vCPUs (AMD EPYC).", "Together these used 1.8 vCPU-hours.", "Of these, the runs added for a study of the band edges with spin–orbit coupling (methods run: r²SCAN, r²SCAN+SOC) used 76 vCPU-minutes.", "A calculation may also rest on runs that weren't added for it."]}}